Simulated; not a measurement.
{"formula": "Sc3Rh4", "space_group": "R-3", "property": "electric field gradients and quadrupole couplings", "method": {"name": "r²SCAN", "program": "dft", "known_error": "In our tests on 74 crystals, 83 quadrupole couplings of various elements lay typically 10% from the measured ones, and within 25% four times in five, though small ones can be far off."}, "notes": ["The gradients are for atoms at rest. Vzz is the tensor's principal value of largest size. A coupling is the size of eQVzz/h, for the isotope's tabulated quadrupole moment Q (Stone, IAEA, INDC(NDS)-0833, 2021). A site's number counts its element's sites in the structure's order."], "caution": "Some of these results are doubtful; see the notes after them.", "structure": {"cell": {"a": 11.866, "c": 5.518}, "sites": [["Sc", "18f", 0.0432, 0.2254, 0.193], ["Rh", "3a", 0, 0, 0], ["Rh", "3b", 0, 0, 0.5], ["Rh", "18f", 0.0482, 0.2451, 0.676]], "relaxed_in": "r²SCAN", "starting_structure": "a calculated one from the Alexandria database"}, "values": {"sites": {"Sc": {"Vzz_1e21_V_per_m2": -0.89, "asymmetry": 0.1, "Vzz_axis": "at 84° to its shortest bond (to Rh)", "isotope": "45Sc", "quadrupole_coupling_size_MHz": 4.73, "highest_NQR_line_MHz": 1.01}, "Rh1": {"Vzz_1e21_V_per_m2": -12.1, "asymmetry": 0.0}, "Rh2": {"Vzz_1e21_V_per_m2": -1.42, "asymmetry": 0.0}, "Rh3": {"Vzz_1e21_V_per_m2": -6.75, "asymmetry": 0.25}}}, "ground_state": {"method": "r²SCAN", "program": "dft", "energy_above_hull_meV_per_atom": 24, "magnetic_order": "none"}, "notes_on_the_results": {"notes": ["Among the atoms of Sc, Vzz lies along 3 different directions.", "At Rh1, Rh2 and Rh3, a coarser mesh of k-points may change the gradient by up to a quarter, or by 0.04 × 10²¹ V/m² where it is small."]}, "run_times": {"this_property": ["r²SCAN single point with electric field gradients, 2 runs (14 atoms): 14 s (490 k-points) and 24 s (1,024 k-points) on 16 vCPUs (AMD EPYC)."]}}